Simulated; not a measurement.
{"formula": "Sc2VInC", "space_group": "P4/mmm", "property": "optical response and colour of a metal", "method": {"name": "r²SCAN", "program": "dft", "known_error": "In our tests on 21 metals, its reflectance near 633 nm missed the measured one by 4 percentage points in the median, but by 19 to 28 in copper, TiN and AuAl₂, and in an earlier test by 38 in VN."}, "notes": ["The spectrum is that of independent particles, without local fields or spin–orbit coupling. The free electrons' damping isn't calculated, but taken as 0.1 eV. The transitions between bands are smeared by 0.1 eV, and their lifetimes, which would smooth peaks and dips, are left out.", "A reflectance is a flat surface's at normal incidence, and the colour is that of its mirror reflection in daylight. They and ε are means over polarisations. The film is free-standing and has that mean ε, and the sunlight is AM1.5G. The sphere is far smaller than the wavelength, and a value for a range is a mean over photon energy.", "These are the figures of the magnetic order that is given, and can change much with that order. The plasma energy and colour can be far off if the moments are false.", "The lowest plasmon is taken as the first energy at which ε₁ rises through zero with an ε₂ under 2, or under 5 if that zero is sharp. The strongest peak of energy loss can lie far higher. Over 8 eV ε₁ often grazes zero, so the plasmon can be many eV wide, and another zero could have counted. Its energy hasn't been tested against measurement.", "The remaining notes are on the crystal's structure and ground state.", "r²SCAN can give a metal moments that are too large, or that the real one lacks, and can choose the wrong order."], "values": {"unscreened_plasma_energy_of_free_electrons_eV": 2.15, "least_unscreened_plasma_energy_over_polarisations_eV": 2.04, "polarisation_of_plasmon_and_onset": "along c", "lowest_plasmon_eV": 14.51, "interband_onset_eV": null, "reflectance_percent": {"450 nm": 48, "550 nm": 48, "633 nm": 47, "650 nm": 47}, "permittivity_at_633_nm": {"ε1": 9.2, "ε2": 18}, "interband_ε2": {"0.5 eV": 13, "0.75 eV": 16, "1 eV": 18, "1.25 eV": 23, "1.5 eV": 22, "2 eV": 18, "3 eV": 15, "5 eV": 8.8}, "colour_CIELAB": {"L*": 75, "a*": 0, "b*": 0, "C*": 0}, "sunlight_absorbed_by_an_opaque_piece_percent": 52, "daylight_through_a_10_nm_film_percent": 24, "width_of_hyperbolic_range_eV": 0.0, "absorption_of_a_small_sphere_in_water_um2_per_um3": {"400 to 700 nm": 13, "700 to 1350 nm": 4.2}, "mean_interband_ε2_from_800_to_2500_nm": 19}, "structure": {"cell": {"a": 4.575, "c": 4.076}, "sites": [["Sc", "2e", 0, 0.5, 0.5], ["V", "1a", 0, 0, 0], ["In", "1c", 0.5, 0.5, 0], ["C", "1b", 0, 0, 0.5]], "relaxed_in": "r²SCAN", "starting_structure": "a calculated one from the Alexandria database"}, "ground_state": {"method": "r²SCAN", "program": "dft", "energy_above_hull_meV_per_atom": 46, "magnetic_order": "ferromagnetic"}, "notes_on_the_results": {"notes": ["The free electrons' plasma energy is 2.15 eV (2.0 across c and 2.4 along c). The plasmon is given for light polarised along c, where the crystal conducts best. That polarisation's ε₁ first rises through zero at 0.36 eV, but with an ε₂ of 27 that is too damped to count as a plasmon. The lowest zero that is sharp, or has little loss, is the plasmon at 14.51 eV.", "Up to 8 eV, the mean ε₂ of the transitions between bands has a local peak of 25 at 1.4 eV. For light polarised along c, the ε₂ of the transitions between bands is already over 1 at 0.3 eV, the lowest energy that is looked at, so no onset is given. A clear window, in which it stays under 1 just above the plasmon, is looked for only where the plasmon lies under 5 eV.", "The absorption of a small sphere of it in water has no strong, clear peak between 0.5 and 5 eV, but rises to 53 μm² per μm³ by 5 eV. The sphere's plasmon needs ε₁ near −3.5 and a small ε₂.", "From 4.48 eV to 5.22 eV, ε₁ is negative for one polarisation and positive for another, and that is the widest of several such stretches. But to count as hyperbolic it has to be larger in size than ε₂ in both, and no such range is 0.05 eV wide. Within that stretch it comes nearest at 5.08 eV, where ε is −0.90 + 8.4i across c and 1.0 + 9.9i along c."]}, "run_times": {"this_property": ["r²SCAN single point with independent-particle optics (5 atoms, 1,008 k-points, 252-point k-mesh for the optics, 70 bands, k·p interpolation between the k-points, spin-polarised): 60 s on 4 vCPUs (Intel Xeon)."]}}